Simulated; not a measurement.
{"formula": "YNiZn11", "space_group": "C2/m", "property": "electric field gradients and quadrupole couplings", "method": {"name": "r²SCAN", "program": "our DFT code", "known_error": "In our tests on 74 crystals, 83 quadrupole couplings of various elements lay typically 10% from the measured ones, and within 25% four times in five, though small ones can be far off."}, "notes": ["The gradients are for atoms at rest. Vzz is the tensor's principal value of largest size. A coupling is the size of eQVzz/h, for the isotope's tabulated quadrupole moment Q (Stone, IAEA, INDC(NDS)-0833, 2021). A site's number counts its element's sites in the structure's order.", "The gradient at Ni is less sure than the known error says. In our repeats of gradients over 0.3 × 10²¹ V/m² that passed our other checks, our DFT code's and VASP's sizes differed by over a quarter at 17 of 48 sites of Ni and 12 of 44 of Ir, against 4% of all others."], "caution": "Some of these results are doubtful; see the notes after them.", "structure": {"cell": {"a": 5.007, "b": 12.371, "c": 6.662, "beta": 111.98}, "sites": [["Y", "2a", 0, 0, 0], ["Ni", "2d", 0, 0.5, 0.5], ["Zn", "2c", 0, 0, 0.5], ["Zn", "4e", 0.25, 0.25, 0], ["Zn", "8j", 0.105, 0.3924, 0.2217], ["Zn", "8j", 0.1956, 0.1727, 0.3586]], "relaxed_in": "r²SCAN", "starting_structure": "a calculated one from the Alexandria database"}, "values": {"sites": {"Y": {"Vzz_1e21_V_per_m2": -2.56, "asymmetry": 0.43}, "Ni": {"Vzz_1e21_V_per_m2": 1.35, "asymmetry": 0.5, "isotope": "61Ni", "quadrupole_coupling_size_MHz": 5.27, "highest_NQR_line_MHz": 2.75}, "Zn1": {"Vzz_1e21_V_per_m2": -4.09, "asymmetry": 0.74, "Vzz_axis": "along a (towards a neighbouring Ni)", "isotope": "67Zn", "quadrupole_coupling_size_MHz": 12.1, "highest_NQR_line_MHz": 3.33}, "Zn2": {"Vzz_1e21_V_per_m2": 1.71, "asymmetry": 0.75, "Vzz_axis": "at 84° to its shortest bond (to Zn)", "isotope": "67Zn", "quadrupole_coupling_size_MHz": 5.05, "highest_NQR_line_MHz": 1.39}, "Zn3": {"Vzz_1e21_V_per_m2": 2.9, "asymmetry": 0.86, "Vzz_axis": "at 90° to its shortest bond (to Ni)", "isotope": "67Zn", "quadrupole_coupling_size_MHz": 8.55, "highest_NQR_line_MHz": 2.31}, "Zn4": {"Vzz_1e21_V_per_m2": 3.15, "asymmetry": 0.61, "Vzz_axis": "at 78° to its shortest bond (to Ni)", "isotope": "67Zn", "quadrupole_coupling_size_MHz": 9.3, "highest_NQR_line_MHz": 2.62}}}, "ground_state": {"method": "r²SCAN", "program": "our DFT code", "energy_above_hull_meV_per_atom": 21, "magnetic_order": "none"}, "notes_on_the_results": {"notes": ["At Y and Ni, a coarser mesh of k-points may change the gradient by up to a quarter, or by 0.04 × 10²¹ V/m² where it is small.", "Where the asymmetry is near 1, Vzz's sign and axis say little."]}, "run_times": {"this_property": ["Our DFT code, r²SCAN single point with electric field gradients, 2 runs (13 atoms): 19 s (480 k-points) and 35 s (1,120 k-points) on 16 vCPUs (AMD EPYC)."]}}